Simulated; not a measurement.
{"formula": "C6H10GdN3O11P2", "space_group": "C2/c", "property": "Mössbauer parameters", "of": {"nucleus": "155Gd"}, "method": {"name": "r²SCAN+rVV10", "program": "dft", "known_error": "In our tests its isomer shifts missed 17 measured ones by 0.02 mm/s on average, of a range of 0.7."}, "notes": ["The parameters are for atoms at rest. Velocities are for the γ ray of 86.5 keV. The coupling is eQVzz, for the ground level's tabulated quadrupole moment Q of +1270 mb (Stone, IAEA, INDC(NDS)-0833, 2021).", "The isomer shift is against a source in SmPd₃, from the density at the nucleus by a straight line that is fitted to the measured shifts of 17 sites. Thirteen of those sites are in closely related silicides, and none is in an oxide. In our tests on three metals, Vzz was 0.4 to 1.6 times the measured one.", "Spin–orbit coupling is left out, which can move the gradients at and beside Gd. In our tests it moved some heavy elements' by next to nothing, and Bi's in Bi₂Se₃ by over half.", "The gradients are those of the magnetic state, whose order, uneven filling of the orbitals or slight distortion can give a site a gradient or an asymmetry that the structure's symmetry forbids.", "Where the asymmetry is near 1, the signs and Vzz's axis say little.", "The remaining notes are on the crystal's structure and ground state.", "The gap in r²SCAN+rVV10 is typically 20 to 30% too narrow, by our tests.", "r²SCAN+rVV10 can choose the wrong magnetic order, or give one to a crystal that really has none."], "caution": "The crystal's structure or ground state is in some doubt; see the notes after the results.", "values": {"sites": {"Gd": {"isomer_shift_mm_per_s": 0.6, "quadrupole_coupling_mm_per_s": 2.85, "Vzz_1e21_V_per_m2": 6.47, "asymmetry": 0.97}}}, "structure": {"cell": {"a": 13.586, "b": 10.675, "c": 9.944, "beta": 107.94}, "sites": [["Gd", "4e", 0, 0.1365, 0.25], ["C", "8f", 0.1414, 0.237, 0.9252], ["C", "8f", 0.1785, 0.2548, 0.6972], ["C", "8f", 0.182, 0.2365, 0.083], ["P", "8f", 0.1539, 0.0989, 0.6198], ["O", "4e", 0, 0.5378, 0.25], ["O", "8f", 0.0638, 0.361, 0.3471], ["O", "8f", 0.0772, 0.0336, 0.6764], ["O", "8f", 0.1176, 0.2243, 0.1477], ["O", "8f", 0.127, 0.1139, 0.4621], ["O", "8f", 0.239, 0.4729, 0.3206], ["N", "4e", 0, 0.4227, 0.25], ["N", "8f", 0.2177, 0.2501, 0.8512], ["H", "8f", 0.0866, 0.315, 0.8952], ["H", "8f", 0.0975, 0.1501, 0.8927], ["H", "8f", 0.1071, 0.3096, 0.6658], ["H", "8f", 0.1829, 0.4354, 0.3502], ["H", "8f", 0.2349, 0.3027, 0.6576]], "relaxed_in": "r²SCAN+rVV10", "starting_structure": "a measured one from the Crystallography Open Database"}, "ground_state": {"method": "r²SCAN+rVV10", "program": "dft", "energy_above_hull_meV_per_atom": 302, "magnetic_order": "ferromagnetic", "kind_of_order_is_decided_in_this_method": false}, "notes_on_the_results": {"notes": ["At Gd the asymmetry is so near 1 that the quadrupole coupling and Vzz have no sign.", "No hyperfine field is given, since in our tests at Eu and Gd its contact part was 3 to 8 times the whole measured field.", "The remaining notes are on the crystal's structure and ground state.", "The magnetic order is undecided, since the lowest states are too close to rank with confidence."]}, "run_times": {"this_property": ["r²SCAN+rVV10 single point with electric field gradients (66 atoms, 60 k-points, spin-polarised): 2.3 min on 16 vCPUs (AMD EPYC)."]}}